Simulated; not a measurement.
{"formula": "YSc2AlO", "space_group": "P4/mmm", "property": "relaxed structure and formation energy", "method": {"name": "r²SCAN", "program": "dft", "known_error": "On compounds other than oxides and halides in our tests, it missed measured formation enthalpies by 0.06 eV per atom and volumes by 1.6% on average. Its competing phases and elements may have used any of our builds. Put on one zero, their energies agreed within 0.13 meV per atom in nine of ten, but about one magnetic run in fifty ended in another state."}, "notes": ["A learned potential took the relaxation's first steps, and DFT finished it. No distortion of lower symmetry was looked for, except any that an order of spins or orbitals brings, so the crystal may be unstable against one.", "The hull is built from a list of measured and predicted phases of these elements, in the same method. Most of those were relaxed by a learned potential and then loosely by DFT, which in a few left the potential's cell as it was.", "In our tests the cohesive energies of 22 transition metals missed by 0.4 eV per atom on average, and a compound carries its elements' errors in proportion.", "The states at the Fermi level are averaged over about 0.1 eV.", "The formation energy is relative to hcp Y (ferromagnetic in r²SCAN, unlike the real metal; the moments lower that metal by about 40 meV per Y atom), hcp Sc (ferromagnetic in r²SCAN, unlike the real metal; the moments lower that metal by about 40 meV per Sc atom), fcc Al and O₂ molecules.", "Our list of phases has no other structure of this formula, so none was compared."], "structure": {"cell": {"a": 4.407, "c": 4.688}, "sites": [["Y", "1a", 0, 0, 0], ["Sc", "2e", 0, 0.5, 0.5], ["Al", "1c", 0.5, 0.5, 0], ["O", "1b", 0, 0, 0.5]], "relaxed_in": "r²SCAN", "before_relaxation": {"source": "a calculated one from the Alexandria database", "space_group": "P4/mmm", "cell": {"a": 4.425, "c": 4.716}, "sites": [["Y", "1a", 0, 0, 0], ["Sc", "2e", 0, 0.5, 0.5], ["Al", "1c", 0.5, 0.5, 0], ["O", "1b", 0, 0, 0.5]]}}, "values": {"formation_energy_eV_per_atom": -1.514, "energy_above_hull_meV_per_atom": 27, "cohesive_energy_eV_per_atom": 5.24, "band_gap_eV": 0.0, "states_at_fermi_level_per_eV_per_atom": 0.74, "unenhanced_sommerfeld_coefficient_mJ_per_K2_per_mol_of_atoms": 1.74, "density_g_per_cm3": 4.04, "volume_Å3_per_atom": 18.21, "magnetic_order": "none", "dimensions_of_bonding": 3, "is_polar": false, "nearest_neighbours_Å": {"Sc–O": 2.2, "Y–O": 2.34, "Y–Al": 3.12}, "neighbours": {"Y": "2 O at 2.34 Å (180° apart), 4 Al at 3.12 Å and 8 Sc at 3.22 Å", "Sc": "2 O at 2.20 Å (180° apart), 4 Sc at 3.12 Å, 4 Y at 3.22 Å and 4 Al at 3.22 Å", "Al": "4 Y at 3.12 Å and 8 Sc at 3.22 Å [cuboctahedron]", "O": "4 Sc at 2.20 Å and 2 Y at 2.34 Å [OSc₄Y₂ octahedron]"}, "lowest_mixture_of_other_formulas": [{"formula": "Sc3AlO", "space_group": "Pm-3m", "share_of_atoms": 0.667, "formation_energy_eV_per_atom": -1.565, "structure_is_from": "OQMD"}, {"formula": "Y2Al", "space_group": "Pnma", "share_of_atoms": 0.2, "formation_energy_eV_per_atom": -0.336, "structure_is_from": "the Materials Project"}, {"formula": "Y2O3", "space_group": "Ia-3", "share_of_atoms": 0.111, "formation_energy_eV_per_atom": -3.871, "structure_is_from": "the Materials Project"}, {"formula": "Y", "share_of_atoms": 0.022}], "energy_above_that_mixture_meV_per_atom": 27}, "notes_on_the_results": {"notes": ["No lower state came from starting with parallel or opposed spins. The first, coarse run had moments, which died in the relaxation."]}, "run_times": {"relaxation_and_ground_state": ["The learned potential PET-MAD, first guess at the structure, which DFT may not use (5 atoms): 11 s on 4 vCPUs (Intel Xeon).", "r²SCAN single point, 13 runs: from 5 s (5 atoms, 320 k-points, light settings) to 20 s (10 atoms, 200 k-points, spin-polarised, light settings) on 4 vCPUs (AMD EPYC), summing to 2.4 min.", "r²SCAN relaxation, 2 runs (5 atoms, 392 k-points, spin-polarised, 4 steps): 19 to 21 s each on 4 vCPUs (AMD EPYC).", "r²SCAN single point with band energies (5 atoms, 490 k-points, bands at 228 k-points): 10 s on 4 vCPUs (AMD EPYC).", "Together these used 13 vCPU-minutes."]}}